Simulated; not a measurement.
{"formula": "La5Ag4In", "space_group": "P4/mmm", "property": "relaxed structure and formation energy", "method": {"name": "r²SCAN", "program": "dft", "known_error": "On alloys and other crystals with few anions or none in our tests, it missed measured formation enthalpies by 0.05 eV per atom and volumes by 1.5% on average. Its competing phases and elements may have used any of our builds. Put on one zero, their energies agreed within 0.13 meV per atom in nine of ten, but about one magnetic run in fifty ended in another state."}, "notes": ["A learned potential took the relaxation's first steps, and DFT finished it. No distortion of lower symmetry was looked for, except any that an order of spins or orbitals brings, so the crystal may be unstable against one.", "The hull is built from a list of measured and predicted phases of these elements, in the same method. Most of those were relaxed by a learned potential and then loosely by DFT, which in a few left the potential's cell as it was.", "In our tests the cohesive energies of 22 transition metals missed by 0.4 eV per atom on average, and a compound carries its elements' errors in proportion.", "The states at the Fermi level are averaged over about 0.1 eV.", "A label such as La1 counts that element's sites, in the structure's order.", "The formation energy is relative to double hcp La, fcc Ag and tetragonal In.", "Our list of phases has no other structure of this formula, so none was compared."], "structure": {"cell": {"a": 3.823, "c": 19.446}, "sites": [["La", "1a", 0, 0, 0], ["La", "2g", 0, 0, 0.1961], ["La", "2g", 0, 0, 0.3928], ["Ag", "2h", 0.5, 0.5, 0.0978], ["Ag", "2h", 0.5, 0.5, 0.2921], ["In", "1d", 0.5, 0.5, 0.5]], "relaxed_in": "r²SCAN", "before_relaxation": {"source": "a calculated one from the Alexandria database", "space_group": "P4/mmm", "cell": {"a": 3.817, "c": 19.598}, "sites": [["La", "1a", 0, 0, 0], ["La", "2g", 0, 0, 0.1966], ["La", "2g", 0, 0, 0.3932], ["Ag", "2h", 0.5, 0.5, 0.0977], ["Ag", "2h", 0.5, 0.5, 0.2934], ["In", "1d", 0.5, 0.5, 0.5]]}}, "values": {"formation_energy_eV_per_atom": -0.335, "energy_above_hull_meV_per_atom": 14, "cohesive_energy_eV_per_atom": 3.69, "band_gap_eV": 0.0, "states_at_fermi_level_per_eV_per_atom": 0.73, "unenhanced_sommerfeld_coefficient_mJ_per_K2_per_mol_of_atoms": 1.72, "density_g_per_cm3": 7.25, "volume_Å3_per_atom": 28.42, "magnetic_order": "none", "dimensions_of_bonding": 3, "is_polar": false, "nearest_neighbours_Å": {"La–Ag": 3.29, "La–In": 3.41}, "neighbours": {"La1": "8 Ag at 3.31 Å and 6 La (2 at 3.81 and 4 at 3.82 Å)", "La2": "8 Ag (4 at 3.29 and 4 at 3.31 Å) and 6 La (1 at 3.81 and 5 at 3.82 Å)", "La3": "4 Ag at 3.34 Å, 4 In at 3.41 Å and 5 La at 3.82 Å", "Ag1": "8 La at 3.31 Å and 6 Ag (1 at 3.78, 1 at 3.80 and 4 at 3.82 Å)", "Ag2": "8 La (4 at 3.29 and 4 at 3.34 Å) and 5 Ag (1 at 3.78 and 4 at 3.82 Å)", "In": "8 La at 3.41 Å"}, "shortest_distances_of_other_pairs_Å": {"In–In": 3.82}, "lowest_mixture_of_other_formulas": [{"formula": "LaAg", "space_group": "Pnma", "share_of_atoms": 0.533, "formation_energy_eV_per_atom": -0.268, "structure_is_by_analogy": true}, {"formula": "La5In3", "space_group": "I4/mcm", "share_of_atoms": 0.267, "formation_energy_eV_per_atom": -0.547, "structure_is_by_analogy": true}, {"formula": "LaAg2", "space_group": "Imma", "share_of_atoms": 0.2, "formation_energy_eV_per_atom": -0.3, "structure_is_from": "the Materials Project"}], "energy_above_that_mixture_meV_per_atom": 14}, "notes_on_the_results": {"notes": ["The relaxed crystal is itself among the listed phases, one from Alexandria.", "No lower state came from starting with parallel or opposed spins."]}, "run_times": {"relaxation_and_ground_state": ["The learned potential PET-MAD, first guess at the structure, which DFT may not use (10 atoms): 12 s on 4 vCPUs (AMD EPYC).", "r²SCAN single point, 10 runs (10 atoms): from 14 s (128 k-points, light settings) to 33 s (128 k-points, spin-polarised, light settings) on 4 vCPUs (AMD EPYC), summing to 3.5 min.", "r²SCAN single point, 4 runs (20 atoms, spin-polarised, light settings): from 13 s to 52 s (both of those: 81 k-points) on 16 vCPUs (AMD EPYC), summing to 1.9 min.", "r²SCAN relaxation (10 atoms, 144 k-points, 5 steps): 14 s on 16 vCPUs (AMD EPYC).", "r²SCAN single point with band energies (10 atoms, 162 k-points, bands at 111 k-points): 15 s on 16 vCPUs (AMD EPYC).", "Together these used 53 vCPU-minutes."]}}